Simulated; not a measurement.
{"formula": "Ag2SnGeS4", "space_group": "Pmn2_1", "property": "dielectric response", "method": {"name": "r²SCAN perturbation theory, at 0 K", "program": "dft", "known_error": "In our tests against measurements, in r²SCAN, electronic permittivities over 5, in transition metals' compounds, were typically 16% too high (12 crystals), and static ones under 20 in those compounds were 13% off (10, mostly measured at room temperature)."}, "notes": ["The indices and the reflectance, at normal incidence, hold well below the gap and above the vibrations, and the polarisability is by Clausius and Mossotti's relation. A single permittivity is a mean over directions, and the single index and the reflectance follow from the mean electronic permittivity. The principal indices are listed lowest first, and the birefringence is their spread.", "Tensors have x along a and y in the plane of a and b, and a Born tensor is that of the atom at its site's listed position, with a row for each direction of the field. An element's sites are numbered in the structure's order.", "The listed frequencies are harmonic, at Γ and transverse, with each degenerate set given once. Stability away from Γ wasn't calculated.", "The static permittivity is for a cell that keeps its shape, so it leaves out any part from a piezoelectric strain.", "The values leave out spin–orbit coupling.", "The remaining notes are on the crystal's structure and ground state.", "r²SCAN puts Cu's and Ag's filled d levels too high, so such a compound's gap is typically 0.6 to 1.1 eV too narrow, and can close."], "caution": "Some of these results are doubtful; see the notes after them.", "values": {"static_permittivity": 15.4, "electronic_permittivity": 7.93, "ionic_permittivity": 7.48, "refractive_index": 2.82, "principal_refractive_indices": [2.528, 2.663, 3.211], "birefringence": 0.683, "reflectance_below_the_gap": 0.227, "electronic_polarisability_Å3_per_formula_unit": 31.2, "static_permittivity_tensor": [[25.0, 0, 0], [0, 9.64, 0], [0, 0, 11.6]], "electronic_permittivity_tensor": [[10.3, 0, 0], [0, 6.39, 0], [0, 0, 7.09]], "born_charges_e": [{"site": "Ag", "mean": 1.04, "tensor": [[1.01, -0.12, 0.13], [-0.09, 1.08, 0.07], [0.16, -0.01, 1.04]]}, {"site": "Sn", "mean": 3.38, "tensor": [[4.93, 0, 0], [0, 2.26, 0.09], [0, -0.34, 2.94]]}, {"site": "Ge", "mean": 3.15, "tensor": [[3.74, 0, 0], [0, 2.65, -0.29], [0, 0.33, 3.06]]}, {"site": "S1", "mean": -1.92, "tensor": [[-1.05, 0, 0], [0, -2.18, 0.5], [0, 0.58, -2.52]]}, {"site": "S2", "mean": -1.99, "tensor": [[-1.24, 0, 0], [0, -2.01, -0.72], [0, -1.03, -2.71]]}, {"site": "S3", "mean": -2.36, "tensor": [[-4.2, 0.76, -0.45], [0.5, -1.44, 0.15], [-0.29, 0.01, -1.43]]}], "infrared_active_frequencies_cm-1": [39, 44, 46, 48, 51, 55, 61, 64, 69, 81, 89, 111, 112, 114, 126, 138, 171, 187, 189, 205, 209, 210, 217, 220, 234, 235, 258, 259, 338, 343, 358, 358, 368, 372, 377], "permittivity_that_each_adds": [0.0, 0.01, 0.0, 0.03, 0.0, 0.12, 0.07, 0.01, 0.05, 0.01, 0.17, 0.25, 4.02, 0.0, 0.44, 0.0, 0.02, 0.02, 0.04, 0.01, 0.02, 0.08, 0.14, 0.59, 0.0, 0.02, 0.24, 0.03, 0.03, 0.01, 0.04, 0.2, 0.63, 0.01, 0.16], "other_optical_frequencies_cm-1": [34, 46, 52, 63, 107, 154, 204, 212, 244, 380], "highest_polar_longitudinal_frequency_cm-1": 405}, "structure": {"cell": {"a": 9.177, "b": 6.549, "c": 6.229}, "sites": [["Ag", "4b", 0.2464, 0.2007, 0], ["Sn", "2a", 0, 0.7357, 0.0324], ["Ge", "2a", 0, 0.3385, 0.4964], ["S", "2a", 0, 0.347, 0.1324], ["S", "2a", 0, 0.663, 0.6123], ["S", "4b", 0.2037, 0.1863, 0.5945]], "relaxed_in": "r²SCAN", "starting_structure": "a calculated one from the Alexandria database"}, "ground_state": {"method": "r²SCAN", "program": "dft", "energy_above_hull_meV_per_atom": 11, "magnetic_order": "none"}, "notes_on_the_results": {"notes": ["The k-mesh may be coarse for the vibrations. It wasn't refined further, since a small error in their forces would change the static permittivity by under 4%.", "Of the 7.48 that the ions add to the mean permittivity, 4.02 comes from the vibration at 112 cm⁻¹ (kinetic energy 43% S, 41% Sn and 14% Ge) and 0.63 from that at 368 cm⁻¹ (65% S and 35% Ge). The lowest vibration that adds 0.1 or more is at 55 cm⁻¹ (67% Ag, 19% Sn and 13% S), and adds 0.12. The polar vibrations' mean frequency, weighted by what each adds and taken over inverse squares, is 123 cm⁻¹.", "The lowest optical vibration's kinetic energy is 86% Ag and 14% S, and the highest one's 64% S and 36% Ge."]}, "run_times": {"this_property": ["r²SCAN DFPT Γ-point phonons, permittivity and Born charges with their ground state (16 atoms, 36 k-points, 567-point k-mesh for the density and further k-points of its own for the field's response): 5.6 min on 16 vCPUs (AMD EPYC)."]}}